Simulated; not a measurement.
{"formula": "V3Al2N", "space_group": "P4_132", "property": "optical response and colour of a metal", "method": {"name": "r²SCAN", "program": "dft", "known_error": "In our tests on 21 metals, its reflectance near 633 nm missed the measured one by 4 percentage points in the median, but by 19 to 28 in copper, TiN and AuAl₂, and in an earlier test by 38 in VN."}, "notes": ["The spectrum is that of independent particles, without local fields or spin–orbit coupling. The free electrons' damping isn't calculated, but taken as 0.1 eV. The transitions between bands are smeared by 0.1 eV, and their lifetimes, which would smooth peaks and dips, are left out.", "A reflectance is a flat surface's at normal incidence, and the colour is that of its mirror reflection in daylight. They and ε are means over polarisations. The film is free-standing and has that mean ε, and the sunlight is AM1.5G. The sphere is far smaller than the wavelength, and a value for a range is a mean over photon energy.", "The lowest plasmon is taken as the first energy at which ε₁ rises through zero with an ε₂ under 2, or under 5 if that zero is sharp. The strongest peak of energy loss can lie far higher. Over 8 eV ε₁ often grazes zero, so the plasmon can be many eV wide, and another zero could have counted. Its energy hasn't been tested against measurement."], "values": {"unscreened_plasma_energy_of_free_electrons_eV": 1.44, "lowest_plasmon_eV": 18.47, "interband_onset_eV": null, "reflectance_percent": {"450 nm": 50, "550 nm": 49, "633 nm": 48, "650 nm": 49}, "permittivity_at_633_nm": {"ε1": 2.9, "ε2": 17}, "interband_ε2": {"0.5 eV": 75, "0.75 eV": 61, "1 eV": 43, "1.25 eV": 36, "1.5 eV": 24, "2 eV": 17, "3 eV": 15, "5 eV": 11}, "colour_CIELAB": {"L*": 75, "a*": 1, "b*": -1, "C*": 1}, "sunlight_absorbed_by_an_opaque_piece_percent": 44, "daylight_through_a_10_nm_film_percent": 26, "absorption_of_a_small_sphere_in_water_um2_per_um3": {"400 to 700 nm": 14, "700 to 1350 nm": 5.2}, "mean_interband_ε2_from_800_to_2500_nm": 45}, "structure": {"cell": {"a": 6.588}, "sites": [["V", "12d", 0.125, 0.2068, 0.4568], ["Al", "8c", 0.07, 0.07, 0.07], ["N", "4a", 0.375, 0.375, 0.375]], "relaxed_in": "r²SCAN", "starting_structure": "a calculated one from the Alexandria database"}, "ground_state": {"method": "r²SCAN", "program": "dft", "energy_above_hull_meV_per_atom": 33, "magnetic_order": "none"}, "notes_on_the_results": {"notes": ["The mean ε₁ first rises through zero at 0.54 eV, but with an ε₂ of 67 that is too damped to count as a plasmon. The lowest zero that is sharp, or has little loss, is the plasmon at 18.47 eV.", "The mean ε₂ of the transitions between bands is already over 1 at 0.3 eV, the lowest energy that is looked at, so no onset is given. A clear window, in which it stays under 1 just above the plasmon, is looked for only where the plasmon lies under 5 eV.", "The absorption of a small sphere of it in water has no strong, clear peak between 0.5 and 5 eV, but rises to 43 μm² per μm³ by 5 eV. The sphere's plasmon needs ε₁ near −3.5 and a small ε₂."]}, "run_times": {"this_property": ["r²SCAN single point with independent-particle optics (24 atoms, 256 k-points, 253 bands, k·p interpolation between the k-points): 2.4 min on 4 vCPUs (AMD EPYC)."]}}